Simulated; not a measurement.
{"formula": "La3Pt4Zn2", "space_group": "C2/m", "property": "plasma frequency and Fermi velocity", "method": {"name": "r²SCAN", "program": "The DFT code and BoltzTraP2 26.3.1", "known_error": "In our tests on 28 metals, its plasma frequencies missed the measured ones by 13% in the median and were mostly too high, most of all in the magnets Fe and FeSn, at 1.7 and 2.6 times the measured."}, "notes": ["BoltzTraP2 interpolated the bands from 2186 irreducible k-points. The sums over the Fermi surface are at 300 K, without spin–orbit coupling. The plasma frequency is Drude's, unscreened. All electrons are taken to have one mean free path λ, which isn't calculated. Correlations that make electrons heavier are left out."], "structure": {"cell": {"a": 11.512, "b": 4.294, "c": 8.832, "beta": 114.62}, "sites": [["La", "2a", 0, 0, 0], ["La", "4i", 0.3608, 0, 0.3051], ["Pt", "4i", 0.082, 0, 0.4119], ["Pt", "4i", 0.2945, 0, 0.9286], ["Zn", "4i", 0.335, 0, 0.6634]], "relaxed_in": "r²SCAN", "starting_structure": "a calculated one from the Alexandria database"}, "values": {"plasma_frequency_eV": 3.48, "rms_fermi_velocity_1e5_m_per_s": 4.22, "resistivity_times_mean_free_path_1e-16_ohm_m2": 18.7, "lowest_plasma_frequency_eV": 2.81, "highest_plasma_frequency_eV": 3.98, "resistivity_times_mean_free_path_along_best_axis_1e-16_ohm_m2": 14.8, "resistivity_times_mean_free_path_along_worst_axis_1e-16_ohm_m2": 28.2}, "ground_state": {"method": "r²SCAN", "program": "dft", "energy_above_hull_meV_per_atom": 20, "magnetic_order": "none"}, "notes_on_the_results": {"notes": ["The plasma frequency is 3.98 eV along b, 3.54 at 7° from [10−1] and 2.81 at 9° from [101], with a root mean square of 3.48. On their own k-mesh, these sums have 0.57 states per eV and atom at the Fermi level.", "The resistivity times λ is 14.8 × 10⁻¹⁶ Ω m² along b, 17.5 at 8° from [10−1] and 28.2 at 8° from [101], with a harmonic mean of 18.7."]}, "run_times": {"this_property": ["r²SCAN single point with band energies, 8 runs (9 atoms, 240 k-points): from 13 s (bands at 124 k-points) to 38 s (bands at 1,093 k-points) on 16 vCPUs (AMD EPYC), summing to 3.6 min.", "BoltzTraP2, band interpolation and Boltzmann transport, 4 runs (9 atoms, 6 bands): from 4 s (124 irreducible k-points) to 27 s (2,186 irreducible k-points) on 4 vCPUs (AMD EPYC), summing to 43 s.", "Together these used 61 vCPU-minutes."]}}